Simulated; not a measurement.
{"fragment": "CH2OH", "formula": "CH3O", "covered_by": "F*, 12 in the cell, or 10.8 a nm²", "face": "Mo(321)", "about": "Part of a network of reactions for the thermal atomic layer deposition of Mo on itself. The slab was cut from the crystal at rev-vdW-DF2's lattice (a = 3.149 Å), and is 8.2 Å thick, with its lowest 45% of atoms held. It has narrow (110) terraces, between close-packed steps. In rev-vdW-DF2's tests of this slab with Cl, CO and an adatom, a finer k-mesh than the energies' moved an energy of adsorption by up to 0.02 eV (0.9%), a wider cell (where the site was the same) by 0.010 eV (0.5%), and more held layers by 0.007 eV (0.4%), where the percentages are of those energies' mean size.", "method": "Plane-wave PAW DFT in our DFT code. rev-vdW-DF2 made the structures and vibrations, from starts that learned potentials proposed, and r²SCAN+rVV10, optB88-vdW and RPBE are single points on those structures. optB88-vdW is close kin to rev-vdW-DF2, so their agreement shows little. RPBE has no dispersion, so it binds large fragments too weakly, to the slab and to each other. A star marks what is adsorbed. Energies are electronic, with no zero-point energy unless they say so. PET-MAD ran with D3 dispersion. The slab is Mo66, with its lowest 30 atoms held, in a cell of 1.11 nm² by 25 Å, with a dipole correction. Its k-mesh is 2×2 shifted for structures and 3×3 for energies, which are extrapolated from a Gaussian smearing of 0.2 eV. Each energy had a search for lower electronic states. rev-vdW-DF2's also tested for a magnet, and the other methods have spin only where it found one. In a bond or a structure the slab's atoms are marked (s) and the layer's (l), and z is from the slab's highest atom under the layer alone. Atoms count as bonded within 1.22 times the sum of their covalent radii plus 0.1 Å, and hollows of different stacking aren't told apart. Wavenumbers are with the slab held still, so by the reduced mass the stretch of a bond to one of its atoms is too low, by up to about half where that atom is much the lighter. The layer is held still too, so the stretch of a heavy atom's bond to one of its light atoms can be several times too low. The layer's copies are spectators, and whatever the equation names is added to them. Every structure has that same count, which stay whole on the slab but are arranged anew, and its energy is taken against the layer alone, as its own search arranged it, which needn't be the lowest way. What is added can squeeze the spectators into the rest of a small cell, which can cost more than on a wide face at this coverage. Only a metal atom that is added, bare or in a complex, may bond to spectators, and not if one of its ligands is their like. Any other bond to one counts as another species, and so as another step. Whether such a layer would form, or last at a process's temperature, isn't tested here.", "the_layer_alone_in_rev-vdW-DF2": {"copies_by_their_bonds": {"F to 2 Mo": 6, "F to 3 Mo": 6}}, "known_errors": ["Against 9 binding energies of H, O and small molecules on Ru, Rh and Ir, derived from measurements, the mean absolute error was 0.33 eV (29% of the mean size) in rev-vdW-DF2, 0.49 (43%) in r²SCAN+rVV10, 0.33 (29%) in optB88-vdW and 0.29 (25%) in RPBE. In rev-vdW-DF2, all of them were too strong. RPBE's error is mostly that of NH₃ and two alkanes, which it binds too weakly or not at all. In rev-vdW-DF2, 7 differences between them of over 0.2 eV (0.61 on average) were 25% off, and 100% had the right sign. So rev-vdW-DF2 missed our pass mark (0.2 eV and 25%, with differences under 50% off and 85% right in sign). Trends between faces are barely tested. No measured case had a halogen, a precursor or a large ligand, or was on Mo or a compound.", "That check is of clean faces. Among spectators only two values were checked, water's binding among O on Ru and CO's barrier to burning among O on Rh (with 0.44 of a layer, against the measured 0.5), and the mean absolute error was 0.18 eV (20% of the mean size) in rev-vdW-DF2, 0.33 (37%) in r²SCAN+rVV10, 0.18 (21%) in optB88-vdW and 0.27 (30%) in RPBE. These are too few for a pass.", "A lower arrangement may exist. A fragment that is no step's reactant has seldom had such a start.", "Of 161 random states and tops on covered faces, a search twice as long from another seed found one lower by over 0.1 eV for 29 (18%), by 1.12 eV at most, and only a higher one for 25. It found one for 1 of the 2 that had none.", "In 14 random cases with no spin in the narrower cells, VASP's r²SCAN+rVV10 gave the saddles' heights over their two ends within 0.008 eV of this program's on average (1.0% of their mean size), and 0.04 eV at worst."], "search": "The learned potential PET-MAD relaxed 68 starts, and then 32 changes to the lowest. Some were set aside, as it bonded to a spectator (1 start). Another learned potential relaxed the lowest again. DFT relaxed 5 of the proposed structures.", "reaction": "CH4(g) + H2O(g) → CH2OH* + 1.5 H2(g)", "its_energy_eV": {"covered": {"rev-vdW-DF2": 1.38, "r²SCAN+rVV10": 1.49, "optB88-vdW": 1.35, "RPBE": 2.33, "range": "0.98 eV, 60% of their mean size (0.14 eV without RPBE)", "signs": "agree"}, "clean": {"rev-vdW-DF2": 0.3, "r²SCAN+rVV10": 0.24, "optB88-vdW": 0.29, "RPBE": 0.98}}, "rise_from_the_clean_face_eV": {"rev-vdW-DF2": 1.08, "r²SCAN+rVV10": 1.25, "optB88-vdW": 1.06, "RPBE": 1.35, "range": "0.29 eV, 24% of their mean size (0.19 eV without RPBE)", "signs": "agree"}, "in_rev-vdW-DF2": {"bonded": "C to 2 Mo; O to 1 Mo", "bonded_on_the_clean_face": "C to 2 Mo; O to 1 Mo", "bonds_to_the_slab_Å": {"C1–Mo(s)": [2.32, 2.64], "O4–Mo(s)": [2.19]}, "own_bonds_Å": {"C1–H2": 1.1, "C1–H3": 1.1, "C1–O4": 1.47, "O4–H5": 0.98}, "bader_charge_e": -0.27, "bader_charges_e": {"C1": 0.07, "H2": 0.05, "H3": 0.08, "O4": -1.07, "H5": 0.6}, "work_function_eV": {"the_layer_alone": 5.55, "with_it": 5.61}, "wavenumbers_cm-1": "124 137 191 332 409 569 632 851 1042 1174 1234 1404 2949 3035 3560", "to_the_nearest_spectators_Å": ["H5–F(l) 2.20", "H3–F(l) 2.38", "H2–F(l) 2.59"], "structure_Å": "C1 0.00 0.00 1.22; H2 0.73 0.34 1.96; H3 -0.38 -0.99 1.49; O4 -1.11 0.96 1.26; H5 -1.96 0.53 1.50; Mo(s) -0.92 1.29 -0.89; Mo(s) 0.99 -0.48 -0.82; F(l) -3.55 1.53 0.37; F(l) -2.37 -2.28 1.35; F(l) 3.20 1.02 1.53"}, "run_times": ["a search for a fragment's layers with the learned potential PET-MAD (92 atoms): 2,393 s on 16 vCPUs (AMD EPYC).", "anneals by molecular dynamics, and relaxations with a learned potential, and not DFT (78 atoms): 131 s on one shared H100.", "relaxations with a learned potential, and not DFT, 2 runs (78 to 83 atoms): 1 to 2 s each on one shared H100.", "rev-vdW-DF2 relaxation of a slab in our DFT code, 9 runs (78 to 83 atoms): 82 to 506 s each on 16 vCPUs (AMD EPYC, Intel Xeon).", "rev-vdW-DF2 single point on a slab in our DFT code, with a search for lower electronic states, 4 runs (78 to 83 atoms): 23 to 577 s each on 16 vCPUs (AMD EPYC, Intel Xeon).", "a search for a fragment's poses with the learned potential PET-MAD (71 atoms): 143 s on 16 vCPUs (AMD EPYC).", "a search for a fragment's poses among spectators with the learned potential PET-MAD (83 atoms): 240 s on 16 vCPUs (Intel Xeon).", "r²SCAN+rVV10 single point on a slab in our DFT code, with a search for lower electronic states, 2 runs (78 to 83 atoms): 198 to 222 s each on 16 vCPUs (AMD EPYC).", "optB88-vdW single point on a slab in our DFT code, with a search for lower electronic states, 2 runs (78 to 83 atoms): 85 to 496 s each on 16 vCPUs (AMD EPYC, Intel Xeon).", "RPBE single point on a slab in our DFT code, with a search for lower electronic states, 2 runs (78 to 83 atoms): 56 to 92 s each on 16 vCPUs (AMD EPYC, Intel Xeon).", "rev-vdW-DF2 force constants of an adsorbate by finite differences in our DFT code (83 atoms): 485 s on 16 vCPUs (AMD EPYC)."]}